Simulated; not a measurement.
{"formula": "Zr4NbN4", "space_group": "I4/m", "property": "relaxed structure and formation energy", "method": {"name": "r²SCAN", "program": "dft", "known_error": "On compounds other than oxides and halides in our tests, it missed measured formation enthalpies by 0.06 eV per atom and volumes by 1.6% on average. Its competing phases and elements may have used any of our builds. Put on one zero, their energies agreed within 0.13 meV per atom in nine of ten, but about one magnetic run in fifty ended in another state."}, "notes": ["A learned potential took the relaxation's first steps, and DFT finished it. No distortion of lower symmetry was looked for, except any that an order of spins or orbitals brings, so the crystal may be unstable against one.", "The hull is built from a list of measured and predicted phases of these elements, in the same method. Most of those were relaxed by a learned potential and then loosely by DFT, which in a few left the potential's cell as it was.", "In our tests the cohesive energies of 22 transition metals missed by 0.4 eV per atom on average, and a compound carries its elements' errors in proportion.", "The states at the Fermi level are averaged over about 0.1 eV.", "The formation energy is relative to ω-Zr (lower in r²SCAN than its usual form), bcc Nb and N₂ molecules.", "Our list of phases has no other structure of this formula, so none was compared."], "values": {"formation_energy_eV_per_atom": -1.68, "energy_above_hull_meV_per_atom": 56, "cohesive_energy_eV_per_atom": 7.05, "band_gap_eV": 0.0, "states_at_fermi_level_per_eV_per_atom": 0.33, "unenhanced_sommerfeld_coefficient_mJ_per_K2_per_mol_of_atoms": 0.78, "density_g_per_cm3": 7.29, "volume_Å3_per_atom": 13.01, "magnetic_order": "none", "dimensions_of_bonding": 3, "is_polar": false, "nearest_neighbours_Å": {"Zr–N": 2.22, "Nb–N": 2.24}, "neighbours": {"Zr": "5 N at 2.22 to 2.31 Å, 3 Nb (1 at 3.16 and 2 at 3.24 Å) and 9 Zr (1 at 3.16, 2 at 3.21 and 6 at 3.22 Å)", "Nb": "4 N at 2.24 Å and 12 Zr (4 at 3.16 and 8 at 3.24 Å)", "N": "5 Zr at 2.22 to 2.31 Å and 1 Nb at 2.24 Å"}, "lowest_mixture_of_other_formulas": [{"formula": "ZrN", "space_group": "P6_3/mmc", "share_of_atoms": 0.889, "formation_energy_eV_per_atom": -1.953, "structure_is_from": "our own calculations"}, {"formula": "Nb", "share_of_atoms": 0.111}], "energy_above_that_mixture_meV_per_atom": 56}, "structure": {"cell": {"a": 7.113, "c": 4.628}, "sites": [["Zr", "8h", 0.1971, 0.3977, 0], ["Nb", "2a", 0, 0, 0], ["N", "8h", 0.0987, 0.7011, 0]], "relaxed_in": "r²SCAN", "before_relaxation": {"source": "a calculated one from the Alexandria database", "space_group": "I4/m", "cell": {"a": 7.162, "c": 4.656}, "sites": [["Zr", "8h", 0.1962, 0.3972, 0], ["Nb", "2a", 0, 0, 0], ["N", "8h", 0.0989, 0.7018, 0]]}}, "notes_on_the_results": {"notes": ["Through its 5 N, Zr shares edges with 7 Zr and 1 Nb, and corners with 6 Zr (Zr–N–Zr 91 to 180°) and 3 Nb. Through its 4 N, Nb shares edges with 4 Zr, and corners with 12 Zr.", "The ZrN in the mixture lies 16 meV per atom below a measured form, which is in space group Fm-3m (COD 1538058).", "No lower state came from starting with parallel or opposed spins."]}, "run_times": {"relaxation_and_ground_state": ["The learned potential PET-MAD, first guess at the structure, which DFT may not use (9 atoms): 11 s on 4 vCPUs (AMD EPYC).", "r²SCAN single point, 7 runs (9 atoms): from 9 s (360 k-points, light settings) to 26 s (768 k-points) on 4 vCPUs (Intel Xeon), summing to 1.9 min.", "r²SCAN single point, 3 runs (18 atoms, spin-polarised, light settings): from 7 s to 35 s (both of those: 160 k-points) on 16 vCPUs (Intel Xeon), summing to 74 s.", "r²SCAN relaxation (9 atoms, 320 k-points, 5 steps): 9 s on 16 vCPUs (Intel Xeon).", "r²SCAN single point with band energies (9 atoms, 360 k-points, bands at 282 k-points): 10 s on 16 vCPUs (Intel Xeon).", "Together these used 33 vCPU-minutes."]}}